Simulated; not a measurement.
{"formula": "Ca2Y3Pt2", "space_group": "C2/m", "property": "electric field gradients and quadrupole couplings", "method": {"name": "r²SCAN", "program": "dft", "known_error": "These runs use's own PAW data, which differ from the ground state's."}, "notes": ["The gradients are for atoms at rest. Vzz is the tensor's principal value of largest size. A coupling is the size of eQVzz/h, for the isotope's tabulated quadrupole moment Q (Stone, IAEA, INDC(NDS)-0833, 2021). A site's number counts its element's sites in the structure's order.", "Spin–orbit coupling is left out, which can move the gradients at and beside Pt. In our tests it moved some heavy elements' by next to nothing, and Bi's in Bi₂Se₃ by over half.", "We haven't compared a gradient at Pt with measurement, so the known error doesn't cover it."], "caution": "Some of these results are doubtful; see the notes after them.", "values": {"sites": {"Ca": {"Vzz_1e21_V_per_m2": 2.66, "asymmetry": 0.22, "isotope": "43Ca", "quadrupole_coupling_size_MHz": 2.62, "highest_NQR_line_MHz": 0.559}, "Y1": {"Vzz_1e21_V_per_m2": 7.48, "asymmetry": 0.24}, "Y2": {"Vzz_1e21_V_per_m2": 3.07, "asymmetry": 0.03}, "Pt": {"Vzz_1e21_V_per_m2": -19.7, "asymmetry": 0.07, "Vzz_axis": "at 48° to its shortest bond (to Y)"}}}, "structure": {"cell": {"a": 12.688, "b": 3.875, "c": 9.205, "beta": 118.94}, "sites": [["Ca", "4i", 0.3317, 0, 0.1957], ["Y", "2a", 0, 0, 0], ["Y", "4i", 0.1198, 0, 0.4361], ["Pt", "4i", 0.3356, 0, 0.7546]], "relaxed_in": "r²SCAN", "starting_structure": "a calculated one from the Alexandria database"}, "ground_state": {"method": "r²SCAN", "program": "dft", "energy_above_hull_meV_per_atom": 32, "magnetic_order": "none"}, "notes_on_the_results": {"notes": ["By Löwdin's projections in the DFT code, Pt's d orbitals hold 9.05 electrons, and dxy + dx²−y² − (dxz + dyz)/2 − dz² is 0.00, with z along the axis of Vzz. These counts move charge from anions to cations, so they compare only between sites with like neighbours, and to about 0.03 electron. A positive imbalance makes Vzz more positive, but uneven p orbitals, which aren't counted, often outweigh it.", "The gradient at Pt is what is left of large parts that cancel.", "At Ca, Y1 and Y2, a coarser mesh of k-points may change the gradient by up to a quarter, or by 0.04 × 10²¹ V/m² where it is small."]}, "run_times": {"this_property": ["r²SCAN single point with electric field gradients (7 atoms, 2,100 k-points): 77 s on 16 vCPUs (Intel Xeon).", "r²SCAN single point with electric field gradients on a coarser k-mesh as a check (7 atoms, 1,080 k-points): 69 s on 4 vCPUs (Intel Xeon).", "r²SCAN single point (7 atoms, 432 k-points): 26 s on 4 vCPUs (AMD EPYC).", "Together these used 27 vCPU-minutes."]}}